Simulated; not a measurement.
{"formula": "Fe6RhPd5", "space_group": "Immm", "property": "relaxed structure and formation energy", "method": {"name": "r²SCAN", "program": "dft", "known_error": "On magnetic metals in our tests, it missed measured formation enthalpies by 0.08 eV per atom and volumes by 2% on average. Its competing phases and elements may have used any of our builds. Put on one zero, their energies agreed within 0.13 meV per atom in nine of ten, but about one magnetic run in fifty ended in another state."}, "notes": ["A learned potential took the relaxation's first steps, and DFT finished it. No distortion of lower symmetry was looked for, except any that an order of spins or orbitals brings, so the crystal may be unstable against one.", "The hull is built from a list of measured and predicted phases of these elements, in the same method. Most of those were relaxed by a learned potential and then loosely by DFT, which in a few left the potential's cell as it was.", "In our tests the cohesive energies of 22 transition metals missed by 0.4 eV per atom on average, and a compound carries its elements' errors in proportion.", "The states at the Fermi level are averaged over about 0.1 eV.", "A label such as Fe1 counts that element's sites, in the structure's order.", "The formation energy is relative to ferromagnetic bcc Fe, fcc Rh and fcc Pd (ferromagnetic in r²SCAN, unlike the real metal; the moments lower that metal by about 10 meV per Pd atom).", "Our list of phases has no other structure of this formula, so none was compared.", "r²SCAN puts the magnetic metals Cr, Fe and Co too low in energy beside many of their compounds, so one that has been made can seem unstable, most of all where that element is among its competing phases. In our tests, the formation energies of CoSb, Co₂P, Zr₂Co, HfCo₂, FeGe, FeSi and Cr₃Si lay about 0.1 to 0.2 eV per atom above measured ones, but those of Pt's alloys with Cr or Fe (CrPt₃, FePt, FePt₃ and Fe₃Pt) lay about as far below.", "The calculation leaves out spin–orbit coupling, which is strong on Rh, and can change or remove the moments, and with them the order and any gap.", "r²SCAN can give a metal moments that are too large, or that the real one lacks, and can choose the wrong order."], "structure": {"cell": {"a": 3.869, "b": 7.316, "c": 11.575}, "sites": [["Fe", "4g", 0, 0.2443, 0], ["Fe", "8l", 0, 0.2531, 0.3353], ["Rh", "2b", 0, 0.5, 0.5], ["Pd", "2c", 0.5, 0.5, 0], ["Pd", "4i", 0, 0, 0.1702], ["Pd", "4j", 0.5, 0, 0.3354]], "relaxed_in": "r²SCAN", "before_relaxation": {"source": "a calculated one from the Alexandria database", "space_group": "Immm", "cell": {"a": 3.858, "b": 7.442, "c": 11.542}, "sites": [["Fe", "4g", 0, 0.2452, 0], ["Fe", "8l", 0, 0.2524, 0.3349], ["Rh", "2b", 0, 0.5, 0.5], ["Pd", "2c", 0.5, 0.5, 0], ["Pd", "4i", 0, 0, 0.1688], ["Pd", "4j", 0.5, 0, 0.3347]]}}, "values": {"formation_energy_eV_per_atom": -0.119, "energy_above_hull_meV_per_atom": 37, "cohesive_energy_eV_per_atom": 4.61, "band_gap_eV": 0.0, "states_at_fermi_level_per_eV_per_atom": 0.7, "unenhanced_sommerfeld_coefficient_mJ_per_K2_per_mol_of_atoms": 1.64, "density_g_per_cm3": 9.84, "volume_Å3_per_atom": 13.65, "magnetic_order": "ferromagnetic", "kind_of_order_is_decided_in_this_method": true, "net_moment_μB_per_formula_unit": 21.6, "dimensions_of_bonding": 3, "is_polar": false, "nearest_neighbours_Å": {"Fe–Rh": 2.63, "Fe–Pd": 2.65}, "neighbours": {"Fe1": "2 Rh at 2.63 Å, 6 Pd (2 at 2.66, 2 at 2.67 and 2 at 2.69 Å) and 4 Fe at 2.72 Å [cuboctahedron]", "Fe2": "1 Rh at 2.63 Å, 7 Pd (2 at 2.65, 2 at 2.66 and 3 at 2.68 Å) and 4 Fe (2 at 2.72 and 2 at 2.77 Å) [cuboctahedron]", "Rh": "8 Fe at 2.63 Å and 4 Pd at 2.76 Å [cuboctahedron]", "Pd1": "8 Fe (4 at 2.66 and 4 at 2.69 Å) and 4 Pd at 2.72 Å [cuboctahedron]", "Pd2": "8 Fe (4 at 2.65 and 4 at 2.66 Å), 2 Pd at 2.72 Å and 2 Rh at 2.76 Å [cuboctahedron]", "Pd3": "8 Fe (2 at 2.67 and 6 at 2.68 Å) and 4 Pd at 2.72 Å [cuboctahedron]"}, "shortest_distances_of_other_pairs_Å": {"Rh–Rh": 3.87}, "lowest_mixture_of_other_formulas": [{"formula": "FePd2", "space_group": "I4/mmm", "share_of_atoms": 0.6, "formation_energy_eV_per_atom": -0.161, "structure_is_from": "Alexandria"}, {"formula": "Fe3Rh", "space_group": "P4/mmm", "share_of_atoms": 0.333, "formation_energy_eV_per_atom": -0.165, "structure_is_from": "Alexandria"}, {"formula": "Fe3Pd", "space_group": "P4/nmm", "share_of_atoms": 0.067, "formation_energy_eV_per_atom": -0.07, "structure_is_from": "our own calculations"}], "energy_above_that_mixture_meV_per_atom": 37}, "run_times": {"relaxation_and_ground_state": ["The learned potential PET-OMat, first guess at the structure, which DFT may not use (12 atoms): 8 s on 4 vCPUs (AMD EPYC).", "r²SCAN single point, 2 runs (12 atoms): 18 s (72 k-points, spin-polarised) and 19 s (300 k-points, light settings) on 4 vCPUs (AMD EPYC).", "r²SCAN single point, 24 runs (spin-polarised): from 10 s (12 atoms, 300 k-points, light settings) to 71 s (24 atoms, 294 k-points) on 16 vCPUs, summing to 11 min.", "r²SCAN relaxation, 7 runs (spin-polarised): from 22 s (12 atoms, 288 k-points, 6 steps) to 2.0 min (24 atoms, 294 k-points, 5 steps) on 16 vCPUs, summing to 6.4 min.", "r²SCAN single point with band energies (12 atoms, 540 k-points, bands at 233 k-points, spin-polarised): 46 s on 16 vCPUs (AMD EPYC).", "Together these used 4.9 vCPU-hours."]}}